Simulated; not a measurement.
{"formula": "CdGa2SiO6", "space_group": "C2/c", "property": "spin–orbit splittings at the band edges", "method": {"name": "r²SCAN with spin–orbit coupling", "program": "dft", "known_error": "In our tests on 11 semiconductors with no atom heavier than tellurium, r²SCAN's split-off energies were typically 5% under the measured ones (in Carrier and Wei, arXiv:cond-mat/0403409), while its gaps are usually too narrow, and its spin splittings have had only one test against measurement (Sakano et al., arXiv:1205.3005)."}, "notes": ["The bands, and so the gap, were made self-consistent with spin–orbit coupling, with no atom moved.", "The crystal has an inversion, which with time reversal keeps every level twofold, so no band's spins are split.", "Coordinates of k are in the reciprocal axes of the conventional cell.", "The remaining notes are on the crystal's structure and ground state.", "The gap in r²SCAN is typically 20 to 30% too narrow, by our tests."], "values": {"r²SCAN_gap_without_the_coupling_eV": 2.88, "r²SCAN_gap_with_the_coupling_eV": 2.88, "valence_top_at": "zone-boundary point k = (0, 1, 0)", "conduction_bottom_at": "Γ", "valence_spin_splitting_meV": 0, "valence_spin_splitting_coefficient_α_eV_Å": 0, "conduction_spin_splitting_meV": 0, "conduction_spin_splitting_coefficient_α_eV_Å": 0}, "structure": {"cell": {"a": 8.94, "b": 10.718, "c": 5.666, "beta": 115.23}, "sites": [["Cd", "4e", 0, 0.1066, 0.25], ["Ga", "8f", 0.1331, 0.4183, 0.1613], ["Si", "4e", 0, 0.8149, 0.25], ["O", "8f", 0.0945, 0.2559, 0.027], ["O", "8f", 0.1238, 0.4363, 0.4805], ["O", "8f", 0.1248, 0.0889, 0.692]], "relaxed_in": "r²SCAN", "starting_structure": "a calculated one from the Alexandria database"}, "ground_state": {"method": "r²SCAN", "program": "dft", "energy_above_hull_meV_per_atom": 77, "magnetic_order": "none"}, "notes_on_the_results": {"notes": ["Without the coupling, the valence edge at the zone-boundary point k = (0, 1, 0) has three levels within 226 meV. With it, the second pair of levels there lies 160 meV lower than the first, and the third 226 meV lower. The closest fit to one threefold level has a split-off energy of 7.5 meV. That doesn't count as a value, since unrelated levels can fit so small an energy by chance.", "Without the coupling, the conduction edge isn't a threefold level that lies clear of the other bands, so it gets no split-off energy."]}, "run_times": {"this_property": ["r²SCAN+SOC single point with band energies (20 atoms, 36 k-points, with a search for the band edges over many further k-points): 19 s on 16 vCPUs (Intel Xeon)."]}}